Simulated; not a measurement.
{"material": "amorphous Si₉₀N₁₀ at 2.528 g/cm³", "nominal_atomic_percent": {"N": 10.0, "Si": 90.0}, "how_its_cells_were_made": "Learned potentials (NEPs) cooled 6 melts of about 100 atoms (starting temperature 2600 to 2900 K) at 4.8 to 72 K/ps, at the stated density. Of several coolings of each, the amorphous one of lowest energy was annealed by the learned potential PET-MAD. The amorphous ones were 4 from NEP89 and 2 from the NEP fitted to PBEsol. VASP, in r²SCAN+rVV10 without spin, then relaxed each glass's atoms at 0 K. Springs hindered gas molecules from forming while it was hot, and where there is Si they also hinder any O from bonding to C or H. The density is an input. So fast a quench leaves far more dangling bonds than a real film has, and the composition may really crystallise or unmix.", "cell": "Number 2 of 6. One cell's values scatter about the glass's.", "atoms_in_the_cell": {"N": 10, "Si": 90}, "structure": {"method": "A learned potential's quench, last relaxed in r²SCAN+rVV10 by our DFT code.", "cubic_cell_side_angstrom": 12.056, "positions_angstrom": {"N": [[4.62, 10.7, 1.47], [3.18, 9.98, 11.37], [1.71, 11.75, 4.31], [0.15, 9.72, 3.26], [2.56, 8.75, 1.89], [10.36, 8.37, 5.28], [11.51, 0.28, 2.88], [5.92, 10.34, 10.96], [1.72, 11.3, 1.47], [0.16, 10.27, 5.98]], "Si": [[3.49, 7.28, 1.54], [9.81, 2.07, 9.34], [6.83, 11.74, 10.4], [4.87, 3.34, 5.78], [1.48, 9.56, 9.0], [4.39, 5.05, 7.3], [8.74, 7.66, 5.27], [4.82, 11.29, 3.09], [5.65, 7.61, 0.6], [5.53, 6.84, 6.41], [3.54, 1.46, 6.04], [4.52, 9.52, 10.28], [3.44, 0.92, 9.74], [11.55, 6.83, 2.62], [7.28, 8.51, 3.58], [1.25, 8.41, 3.03], [3.61, 9.97, 8.08], [5.97, 9.92, 0.61], [9.69, 8.29, 1.52], [11.39, 5.27, 4.41], [11.64, 2.94, 4.94], [6.69, 11.92, 8.03], [11.78, 9.61, 7.53], [7.48, 7.68, 7.33], [10.9, 11.09, 11.34], [0.99, 7.88, 10.62], [0.84, 6.3, 5.88], [1.82, 3.03, 5.64], [2.1, 4.83, 7.06], [0.8, 11.93, 0.1], [1.37, 11.51, 5.99], [6.8, 5.27, 2.56], [11.17, 9.79, 4.67], [7.7, 10.01, 7.21], [7.99, 3.04, 8.29], [7.84, 6.87, 1.21], [8.18, 10.27, 1.48], [7.37, 3.8, 11.65], [3.01, 10.18, 1.03], [7.64, 7.24, 9.68], [2.35, 7.69, 4.9], [1.03, 3.17, 1.64], [5.43, 7.34, 10.36], [5.82, 6.68, 4.13], [9.22, 5.35, 5.22], [5.36, 1.43, 10.95], [11.23, 7.61, 6.67], [10.77, 5.19, 11.44], [5.38, 9.72, 4.65], [0.67, 2.1, 11.74], [9.69, 10.23, 8.34], [8.72, 11.85, 11.83], [3.16, 0.57, 3.95], [10.26, 11.86, 4.05], [11.36, 3.16, 7.98], [5.48, 4.28, 0.87], [6.74, 2.37, 4.91], [1.08, 4.25, 8.97], [7.47, 10.5, 4.98], [4.87, 5.19, 9.56], [4.33, 0.11, 7.74], [3.1, 2.37, 2.43], [2.32, 2.87, 10.35], [9.23, 2.28, 2.56], [2.17, 11.16, 10.5], [8.51, 5.75, 11.33], [5.08, 2.06, 1.19], [11.98, 6.07, 9.68], [11.5, 2.04, 2.85], [8.19, 11.9, 3.12], [3.6, 6.25, 3.61], [9.48, 4.62, 7.43], [2.17, 6.32, 11.97], [4.05, 8.64, 6.21], [0.36, 5.37, 1.05], [3.58, 4.58, 11.36], [10.15, 6.62, 8.41], [6.23, 3.31, 9.75], [10.22, 1.22, 5.92], [11.0, 8.76, 11.6], [12.03, 0.97, 7.39], [8.78, 2.08, 0.34], [3.39, 3.97, 4.08], [0.79, 11.28, 2.94], [9.54, 8.48, 9.83], [10.62, 2.91, 11.29], [8.13, 3.86, 3.81], [6.24, 1.07, 3.01], [10.77, 12.05, 9.19], [7.94, 1.4, 6.66]]}}, "density": {"method": "It's an input.", "g_per_cm3": 2.53}, "pressure": {"method": "The static pressure at that density, in r²SCAN+rVV10 by our DFT code.", "known_error": "It was within 1.5 GPa of VASP's in 19 films. It depends on the quench, and isn't a prediction of a deposited film's stress.", "gpa": 4.0}, "thermal_conductivity": {"method": "Calculated by the harmonic theory of Allen and Feldman, in r²SCAN+rVV10 without spin, by our plane-wave PAW DFT code. That relaxed the cell's atoms again at its volume, to 0.003 eV/Å, and found its force constants by perturbation theory, at 500 eV and the k-point (¼, ¼, ¼). They were interpolated to 4×4×4 wavevectors. The long-ranged forces of the Born charges are left out in this cell, where the filled and empty levels at that k-point, which may be a defect's, lie within 0.5 eV, and the levels there are smeared by 0.05 eV. A mode's diffusivity sums its couplings to the others by the heat flux, and we gave that sum's delta function a Gaussian's standard deviation of 1.2 meV, which is four spacings of the lower half of the modes. The modes have Bose–Einstein statistics, and the structure is frozen at every temperature. Anharmonicity, the long free paths of sound waves, any electrons' heat and a film's interfaces are left out.", "known_error": "It failed its check, and can read far too low. For 17 films of silicon nitride, silicon and carbon at room temperature, it gave a median 0.7 of the measured value, and 0.4 to 1.0 for eight in ten. It told them apart no better than one constant does. Hydrogenated silicon came out at a third of the measured value, and a bulk diamond-like carbon at under a tenth. Three carbon films read 0.8 to 1.5 at room temperature, and 0.4 to 0.9 at 100 K.", "cautions": ["Some of these results are doubtful; see the notes after them."], "at_300_k_w_per_m_k": 0.775, "along_x_y_and_z_at_300_k_w_per_m_k": [0.804, 0.773, 0.747], "by_temperature_w_per_m_k": {"100 K": 0.445, "150 K": 0.596, "200 K": 0.685, "250 K": 0.74, "300 K": 0.775, "400 K": 0.814, "500 K": 0.833, "600 K": 0.845}, "notes_on_the_results": {"cautions": ["In this cell, halving or doubling the Gaussian changes the value at 100 K by 15%."]}}, "run_times": ["r²SCAN+rVV10 relaxation, perturbation theory and Allen–Feldman sums in our DFT code (100 atoms): 761 s on 16 vCPUs (AMD EPYC)."]}